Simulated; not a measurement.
{"formula": "Cs2HoLuS4", "space_group": "P-3m1", "property": "effective masses", "method": {"name": "r²SCAN+rVV10 without spin–orbit coupling or phonons, as the bare bands' conductivity masses, averaged over each edge's carriers at 300 K", "program": "Our DFT code and BoltzTraP2 26.3.1", "known_error": "We have no test with 4f electrons in the core, and in our tests against HSE06 with spin–orbit coupling, r²SCAN's mean masses were 8% off for the electrons of 12 semiconductors and 13% off for the holes of nine, which were mostly too light."}, "notes": ["A carrier's mass is the harmonic mean over directions.", "The distance to the next band is the least at one k-point, among the states within 0.1 eV of the edge.", "Real 4f levels, which are left out, can lie within the gap, and then take the place of a band edge.", "Spin–orbit coupling splits a degenerate valence top, and can make the holes' density-of-states mass lighter.", "The remaining notes are on the crystal's structure and ground state.", "Ho is calculated as trivalent, with its 4f electrons held in the core, so their moment and levels are left out. Its PAW file is pslibrary's, regenerated with an added f projector that was set by agreement with VASP.", "The gap in r²SCAN+rVV10 is usually too narrow, but the 4f levels that are left out, above all Pr's and Tb's, can really lie inside a wide gap, and make the real one narrower still."], "structure": {"cell": {"a": 4.001, "c": 15.984}, "sites": [["Cs", "2d", "1/3", "2/3", 0.2513], ["Ho", "1a", 0, 0, 0], ["Lu", "1b", 0, 0, 0.5], ["S", "2d", "1/3", "2/3", 0.5893], ["S", "2d", "1/3", "2/3", 0.9079]], "relaxed_in": "r²SCAN+rVV10", "starting_structure": "a calculated one from the Open Quantum Materials Database"}, "values": {"electron_mass_mₑ": 0.48, "electron_masses_by_direction_mₑ": {"in the ab plane": 0.45, "along c": 0.55}, "electron_density_of_states_mass_mₑ": 1.1, "effective_density_of_conduction_states_at_300_K_per_cm3": 3e+19, "conduction_bottom_at": "M", "distance_to_the_next_conduction_band_eV": 0.38, "hole_mass_mₑ": 1.1, "hole_masses_by_direction_mₑ": {"in the ab plane": 0.73, "along c": 18}, "hole_density_of_states_mass_mₑ": 2.5, "effective_density_of_valence_states_at_300_K_per_cm3": 1e+20, "valence_top_at": "Γ", "distance_to_the_next_valence_band_eV": 0.0}, "ground_state": {"method": "r²SCAN+rVV10", "program": "our DFT code", "energy_above_hull_meV_per_atom": 1, "magnetic_order_without_4f_moments": "none"}, "notes_on_the_results": {"notes": ["Two bands meet at the valence top, to within 5 meV."]}, "run_times": {"this_property": ["Our DFT code, r²SCAN+rVV10 single point with band energies, 2 runs (8 atoms, 72 k-points): 7 s (bands at 1 k-point) and 18 s (bands at 36 k-points) on 4 vCPUs (Intel Xeon).", "Our DFT code, r²SCAN+rVV10 single point with band energies, 4 runs (8 atoms, 72 k-points): from 6 s (bands at 138 k-points) to 14 s (bands at 320 k-points) on 16 vCPUs (Intel Xeon), summing to 40 s.", "BoltzTraP2, band interpolation and Boltzmann transport (8 atoms, 7 bands, 367 irreducible k-points): 5 s on 4 vCPUs (AMD EPYC).", "Together these used 13 vCPU-minutes."]}}